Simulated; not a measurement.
{"formula": "BaZnOTe", "space_group": "Cmcm", "property": "spin–orbit splittings at the band edges", "method": {"name": "r²SCAN with spin–orbit coupling", "program": "dft", "known_error": "In our tests on 11 semiconductors with no atom heavier than tellurium, r²SCAN's split-off energies were typically 5% under the measured ones (in Carrier and Wei, arXiv:cond-mat/0403409), while its gaps are usually too narrow, and its spin splittings have had only one test against measurement (Sakano et al., arXiv:1205.3005)."}, "notes": ["The bands, and so the gap, were made self-consistent with spin–orbit coupling, with no atom moved.", "The crystal has an inversion, which with time reversal keeps every level twofold, so no band's spins are split.", "Coordinates of k are in the reciprocal axes of the conventional cell.", "The remaining notes are on the crystal's structure and ground state.", "The gap of an oxide of Zn, Cd, In or tetravalent Sn in r²SCAN+rVV10 is often half the real one.", "With spin–orbit coupling a gap in r²SCAN+rVV10 is usually too narrow, so it needn't be nearer the real one than the gap without."], "values": {"r²SCAN_gap_without_the_coupling_eV": 1.93, "r²SCAN_gap_with_the_coupling_eV": 1.79, "valence_top_at": "Γ", "conduction_bottom_at": "zone-boundary point k = (0, 1, 0)", "valence_spin_splitting_meV": 0, "valence_spin_splitting_coefficient_α_eV_Å": 0, "conduction_spin_splitting_meV": 0, "conduction_spin_splitting_coefficient_α_eV_Å": 0}, "structure": {"cell": {"a": 4.241, "b": 13.956, "c": 6.256}, "sites": [["Ba", "4c", 0, 0.409, 0.25], ["Zn", "4c", 0, 0.0881, 0.25], ["O", "4a", 0, 0, 0], ["Te", "4c", 0, 0.6957, 0.25]], "relaxed_in": "r²SCAN+rVV10", "starting_structure": "a calculated one from the Open Quantum Materials Database"}, "ground_state": {"method": "r²SCAN+rVV10", "program": "dft", "energy_above_hull_meV_per_atom": 72, "magnetic_order": "none"}, "notes_on_the_results": {"notes": ["Without the coupling, the valence edge at Γ has three levels within 1.05 eV. With it, the second pair of levels there lies 434 meV lower than the first, and the third 1.31 eV lower. The closest fit to one threefold level has a split-off energy of 640 meV. That doesn't count as a value, since levels so far apart may be unrelated, and fit by chance.", "Without the coupling, the conduction edge isn't a threefold level that lies clear of the other bands, so it gets no split-off energy.", "The remaining notes are on the crystal's structure and ground state.", "The crystal's relaxation began in space group Cmc2_1 with 8 atoms in the primitive cell, and ended within 0.03 Å of the higher symmetry of space group Cmcm.", "Another structure of this formula, one from Alexandria in space group P6_3mc, lies 38 meV per atom below the crystal."]}, "run_times": {"this_property": ["r²SCAN single point, 2 runs (8 atoms): 12 s (48 k-points) and 24 s (216 k-points) on 4 vCPUs (Intel Xeon).", "r²SCAN single point with band energies, 2 runs (8 atoms, 48 k-points): 12 s (bands at 8 k-points) and 29 s (bands at 83 k-points) on 4 vCPUs (Intel Xeon).", "r²SCAN+SOC single point with band energies (8 atoms, 48 k-points, with a search for the band edges over many further k-points): 11 s on 16 vCPUs (Intel Xeon).", "Together these used 8.1 vCPU-minutes."]}}